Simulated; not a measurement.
{"formula": "Y2ScIn", "space_group": "P2_1/m", "property": "relaxed structure and formation energy", "method": {"name": "r²SCAN", "program": "dft", "known_error": "On alloys and other crystals with few anions or none in our tests, it missed measured formation enthalpies by 0.05 eV per atom and volumes by 1.5% on average. Its competing phases and elements may have used any of our builds. Put on one zero, their energies agreed within 0.13 meV per atom in nine of ten, but about one magnetic run in fifty ended in another state."}, "notes": ["A learned potential took the relaxation's first steps, and DFT finished it. No distortion of lower symmetry was looked for, except any that an order of spins or orbitals brings, so the crystal may be unstable against one.", "The hull is built from a list of measured and predicted phases of these elements, in the same method. Most of those were relaxed by a learned potential and then loosely by DFT, which in a few left the potential's cell as it was.", "In our tests the cohesive energies of 22 transition metals missed by 0.4 eV per atom on average, and a compound carries its elements' errors in proportion.", "The states at the Fermi level are averaged over about 0.1 eV.", "A label such as Y1 counts that element's sites, in the structure's order.", "The formation energy is relative to hcp Y (ferromagnetic in r²SCAN, unlike the real metal; the moments lower that metal by about 40 meV per Y atom), hcp Sc (ferromagnetic in r²SCAN, unlike the real metal; the moments lower that metal by about 40 meV per Sc atom) and tetragonal In.", "Our list of phases has no other structure of this formula, so none was compared."], "caution": "Some of these results are doubtful; see the notes after them.", "structure": {"cell": {"a": 6.607, "b": 5.246, "c": 6.577, "beta": 101}, "sites": [["Y", "2e", 0.0683, 0.25, 0.3342], ["Y", "2e", 0.2952, 0.25, 0.8682], ["Sc", "2e", 0.5852, 0.25, 0.4186], ["In", "2e", 0.7716, 0.25, 0.8687]], "relaxed_in": "r²SCAN", "before_relaxation": {"source": "a calculated one from the Alexandria database", "space_group": "P2_1/m", "cell": {"a": 6.519, "b": 5.263, "c": 6.568, "beta": 100.18}, "sites": [["Y", "2e", 0.0649, 0.25, 0.346], ["Y", "2e", 0.3056, 0.25, 0.8718], ["Sc", "2e", 0.5799, 0.25, 0.4248], ["In", "2e", 0.789, 0.25, 0.871]]}}, "values": {"formation_energy_eV_per_atom": -0.332, "energy_above_hull_meV_per_atom": 43, "cohesive_energy_eV_per_atom": 4.0, "band_gap_eV": 0.0, "states_at_fermi_level_per_eV_per_atom": 0.65, "unenhanced_sommerfeld_coefficient_mJ_per_K2_per_mol_of_atoms": 1.53, "density_g_per_cm3": 5.01, "volume_Å3_per_atom": 27.97, "magnetic_order": "antiferromagnetic", "kind_of_order_is_decided_in_this_method": true, "net_moment_μB_per_formula_unit": 0.0, "dimensions_of_bonding": 3, "is_polar": false, "nearest_neighbours_Å": {"Sc–In": 2.98, "Y–In": 3.15}, "neighbours": {"Y1": "3 In (2 at 3.21 and 1 at 3.30 Å), 4 Sc (1 at 3.34, 1 at 3.35 and 2 at 3.65 Å) and 6 Y (1 at 3.55, 4 at 3.63 and 1 at 3.66 Å)", "Y2": "4 In (1 at 3.15, 2 at 3.22 and 1 at 3.46 Å), 4 Sc (2 at 3.41, 1 at 3.76 and 1 at 3.82 Å) and 4 Y (1 at 3.55, 2 at 3.63 and 1 at 3.66 Å)", "Sc": "1 In at 2.98 Å, 2 Sc at 3.12 Å and 8 Y at 3.34 to 3.82 Å [2 more In at 3.78 Å]", "In": "1 Sc at 2.98 Å and 7 Y at 3.15 to 3.46 Å"}, "lowest_mixture_of_other_formulas": [{"formula": "Y2In", "space_group": "P6_3/mmc", "share_of_atoms": 0.5, "formation_energy_eV_per_atom": -0.495, "structure_is_from": "the Materials Project"}, {"formula": "Sc3In", "space_group": "P6_3/mmc", "share_of_atoms": 0.333, "formation_energy_eV_per_atom": -0.382, "structure_is_from": "the Materials Project"}, {"formula": "Y", "share_of_atoms": 0.167}], "energy_above_that_mixture_meV_per_atom": 43}, "notes_on_the_results": {"notes": ["The relaxed crystal is itself among the listed phases, one from Alexandria.", "DFT often gives a metal weak moments that the real one lacks, so this one's may not be real."]}, "run_times": {"relaxation_and_ground_state": ["The learned potential PET-MAD, first guess at the structure, which DFT may not use (8 atoms): 11 s on 4 vCPUs (Intel Xeon).", "r²SCAN single point, 2 runs (8 atoms): 16 s (200 k-points, light settings) and 26 s (48 k-points, spin-polarised) on 4 vCPUs.", "r²SCAN single point, 18 runs (spin-polarised): from 13 s (8 atoms, 192 k-points, light settings) to 96 s (16 atoms, 105 k-points, light settings) on 16 vCPUs, summing to 9.9 min.", "r²SCAN relaxation (8 atoms, 168 k-points, spin-polarised, 6 steps): 6 s on one H100 GPU.", "r²SCAN relaxation (16 atoms, 90 k-points, spin-polarised, 6 steps): 35 s on 16 vCPUs (AMD EPYC).", "r²SCAN single point with band energies (16 atoms, 210 k-points, bands at 158 k-points, spin-polarised): 56 s on 16 vCPUs (AMD EPYC).", "Together these used 3.1 vCPU-hours and 6 s of an H100."]}}